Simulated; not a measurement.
{"formula": "HfCoSn", "space_group": "P-62m", "property": "electron–phonon coupling and superconductivity", "method": {"name": "An attempt at harmonic phonons and their coupling to the electrons by linear response in r²SCAN, without spin–orbit coupling", "program": "dft", "known_error": "In our tests, several metals that have been made had an imaginary phonon in PBEsol, and of the 48 that didn't, three had one in r²SCAN."}, "notes": ["The run wasn't on the structure given, but on the one to which it relaxes again in r²SCAN without moments.", "The remaining notes are on the crystal's structure and ground state.", "r²SCAN puts the magnetic metals Cr, Fe and Co too low in energy beside many of their compounds, so one that has been made can seem unstable, most of all where that element is among its competing phases.", "r²SCAN can give a metal moments that are too large, or that the real one lacks, and can choose the wrong order."], "values": {"electron_phonon_coupling_lambda": null, "superconducting_temperature_K": null}, "structure": {"cell": {"a": 7.108, "c": 3.544}, "sites": [["Hf", "3f", 0.3943, 0, 0], ["Co", "1a", 0, 0, 0], ["Co", "2d", "1/3", "2/3", 0.5], ["Sn", "3g", 0.7349, 0, 0.5]], "relaxed_in": "r²SCAN", "starting_structure": "a calculated one from the Materials Project"}, "ground_state": {"method": "r²SCAN", "program": "dft", "energy_above_hull_meV_per_atom": 13, "magnetic_order": "antiferromagnetic"}, "notes_on_the_results": {"notes": ["No value is given. The ground state has moments, which a run in PBEsol didn't keep, and this calculation is of the crystal without them.", "In r²SCAN it has an imaginary harmonic phonon, of 14.6i meV at q = (0, 0, 0.5) in the reciprocal axes of the cell that is given. The crystal may distort, or be held by its atoms' own motion, or the functional may be wrong. In that phonon, Co has 97% of the atoms' mean square displacement. That displacement is 97% along c. Of the mean square motion between Co and its nearest neighbours (Sn and Hf), 18% is along the bonds and the rest across them.", "The remaining notes are on the crystal's structure and ground state.", "The crystal's relaxation began in space group P-62c with 18 atoms in the primitive cell, and ended within 0.03 Å of the higher symmetry of space group P-62m."]}, "run_times": {"this_property": ["r²SCAN single point, 2 runs (9 atoms): 12 s (112 k-points) and 26 s (686 k-points) on 4 vCPUs (AMD EPYC).", "r²SCAN relaxation (9 atoms, 297 k-points, 5 steps): 27 s on 4 vCPUs (AMD EPYC).", "r²SCAN DFPT electron–phonon coupling with its ground state, Boltzmann resistivity and Eliashberg equations, stopped early after an imaginary phonon (9 atoms, 128 k-points, 16-point q-mesh): 2.8 min on 60 vCPUs (Intel Xeon).", "Together these used 2.9 vCPU-hours."]}}